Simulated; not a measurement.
{"formula": "Pd8GaSn2", "space_group": "Immm", "property": "electric field gradients and quadrupole couplings", "method": {"name": "r²SCAN", "program": "our DFT code", "known_error": "In our tests on 74 crystals, 83 quadrupole couplings of various elements lay typically 10% from the measured ones, and within 25% four times in five, though small ones can be far off."}, "notes": ["The gradients are for atoms at rest. Vzz is the tensor's principal value of largest size. A coupling is the size of eQVzz/h, for the isotope's tabulated quadrupole moment Q (Stone, IAEA, INDC(NDS)-0833, 2021). A site's number counts its element's sites in the structure's order.", "Spin–orbit coupling is left out, which can move the gradients at and beside Sn. In our tests it moved some heavy elements' by next to nothing, and Bi's in Bi₂Se₃ by over half."], "caution": "Some of these results are doubtful; see the notes after them.", "structure": {"cell": {"a": 4.126, "b": 7.349, "c": 11.8}, "sites": [["Pd", "4g", 0, 0.2964, 0], ["Pd", "4i", 0, 0, 0.1416], ["Pd", "8l", 0, 0.2355, 0.3415], ["Ga", "2b", 0, 0.5, 0.5], ["Sn", "4j", 0.5, 0, 0.3153]], "relaxed_in": "r²SCAN", "starting_structure": "a calculated one from the Alexandria database"}, "values": {"sites": {"Pd1": {"Vzz_1e21_V_per_m2": 2.12, "asymmetry": 0.53, "isotope": "105Pd", "quadrupole_coupling_size_MHz": 33.9, "highest_NQR_line_MHz": 9.69}, "Pd2": {"Vzz_1e21_V_per_m2": -5.52, "asymmetry": 0.03, "isotope": "105Pd", "quadrupole_coupling_size_MHz": 88.0, "highest_NQR_line_MHz": 26.4}, "Pd3": {"Vzz_1e21_V_per_m2": 4.69, "asymmetry": 0.53, "isotope": "105Pd", "quadrupole_coupling_size_MHz": 74.9, "highest_NQR_line_MHz": 21.4}, "Ga": {"Vzz_1e21_V_per_m2": -1.2, "asymmetry": 0.33, "Vzz_axis": "along c", "isotope": "69Ga", "quadrupole_coupling_size_MHz": 4.96, "highest_NQR_line_MHz": 2.52}, "Sn": {"Vzz_1e21_V_per_m2": -3.99, "asymmetry": 0.2}}}, "ground_state": {"method": "r²SCAN", "program": "our DFT code", "energy_above_hull_meV_per_atom": 60, "magnetic_order": "none"}, "notes_on_the_results": {"notes": ["At Ga, a coarser mesh of k-points changes the gradient by 14%.", "By Löwdin's projections, Ga's p orbital along the axis of Vzz holds 0.70 electrons, and the two across it 0.71 each on average. These counts move charge from anions to cations, so they compare only between sites with like neighbours, and to about 0.03 electron. In our tests an imbalance of under 0.2 electron followed the gradient poorly.", "The gradient at Pd1, Pd2 and Pd3 is what is left of large parts that cancel. In our repeats of gradients over 0.3 × 10²¹ V/m² that passed our other checks, our DFT code's and VASP's sizes differed by over a quarter at 3 of 36 sites of Pd and 12 of 55 of Pt.", "At Pd1, Pd2, Pd3 and Sn, a coarser mesh of k-points may change the gradient by up to a quarter, or by 0.04 × 10²¹ V/m² where it is small."]}, "run_times": {"this_property": ["Our DFT code, r²SCAN single point with electric field gradients (11 atoms, 1,080 k-points): 25 s on 16 vCPUs (Intel Xeon).", "Our DFT code, r²SCAN single point with electric field gradients (11 atoms, 540 k-points): 39 s on 4 vCPUs (Intel Xeon).", "Our DFT code, r²SCAN single point (11 atoms, 540 k-points): 66 s on 4 vCPUs (Intel Xeon).", "Together these used 14 vCPU-minutes."]}}